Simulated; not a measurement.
{"formula": "ThIr3B2", "space_group": "P6/mmm", "property": "a calculation that gave no result", "of": {"calculation": "the spins' linear response", "settings": {"transition": "Néel", "functional": "r2SCAN"}}, "method": {"name": "the spins' linear response, for the crystal as relaxed in r²SCAN", "program": "dft"}, "notes": ["The remaining notes are on the crystal's structure and ground state.", "A real form can lie above another if it is made at high pressure or temperature. DFT can also misrank two forms, as r²SCAN puts rutile above anatase, and hcp Co above bcc."], "caution": "The crystal's structure or ground state is in some doubt; see the notes after the results.", "structure": {"cell": {"a": 5.467, "c": 3.231}, "sites": [["Th", "1a", 0, 0, 0], ["Ir", "3g", 0.5, 0, 0.5], ["B", "2c", "1/3", "2/3", 0]], "relaxed_in": "r²SCAN", "starting_structure": "a measured one from the Crystallography Open Database"}, "ground_state": {"method": "r²SCAN", "program": "dft", "energy_above_hull_meV_per_atom": 23, "magnetic_order": "antiferromagnetic", "kind_of_order_is_decided_in_this_method": false}, "notes_on_the_results": {"notes": ["The calculation in r²SCAN gave no ordering temperature. In this calculation the moments die, so there is nothing to couple.", "The remaining notes are on the crystal's structure and ground state.", "The crystal lies 23 meV per atom above another structure of this formula, one from our own calculations in space group Ama2.", "The magnetic order is undecided, since the lowest states are too close to rank with confidence. Only some starts reach its moments, and DFT often gives such a metal moments that the real one lacks, so this one's may not be real."]}, "run_times": {"this_calculation": ["r²SCAN single point (12 atoms, 135 k-points, spin-polarised, light settings): 13 s on 4 vCPUs (AMD EPYC)."]}}